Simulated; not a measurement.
{"formula": "Y3Ni2In3", "space_group": "P-62m", "property": "plasma frequency and Fermi velocity", "method": {"name": "r²SCAN", "program": "The DFT code and BoltzTraP2 26.3.1", "known_error": "In our tests on 28 metals, its plasma frequencies missed the measured ones by 13% in the median and were mostly too high, most of all in the magnets Fe and FeSn, at 1.7 and 2.6 times the measured."}, "notes": ["BoltzTraP2 interpolated the bands from 120 irreducible k-points. The sums over the Fermi surface are at 300 K, without spin–orbit coupling. The plasma frequency is Drude's, unscreened. All electrons are taken to have one mean free path λ, which isn't calculated. Correlations that make electrons heavier are left out."], "structure": {"cell": {"a": 7.466, "c": 3.646}, "sites": [["Y", "3f", 0.4199, 0, 0], ["Ni", "2d", "1/3", "2/3", 0.5], ["In", "3g", 0.7617, 0, 0.5]], "relaxed_in": "r²SCAN", "starting_structure": "a calculated one from the Alexandria database"}, "values": {"plasma_frequency_eV": 3.58, "rms_fermi_velocity_1e5_m_per_s": 4.12, "resistivity_times_mean_free_path_1e-16_ohm_m2": 17.6, "lowest_plasma_frequency_eV": 2.66, "highest_plasma_frequency_eV": 4.92, "resistivity_times_mean_free_path_along_best_axis_1e-16_ohm_m2": 9.39, "resistivity_times_mean_free_path_along_worst_axis_1e-16_ohm_m2": 31.5}, "ground_state": {"method": "r²SCAN", "program": "dft", "energy_above_hull_meV_per_atom": 48, "magnetic_order": "none"}, "notes_on_the_results": {"notes": ["The plasma frequency is 2.66 eV in the ab plane and 4.92 along c, with a root mean square of 3.58. On their own k-mesh, these sums have 0.64 states per eV and atom at the Fermi level.", "The resistivity times λ is 31.5 × 10⁻¹⁶ Ω m² in the ab plane and 9.39 along c, with a harmonic mean of 17.6."]}, "run_times": {"this_property": ["r²SCAN single point with band energies, 2 runs (8 atoms, 297 k-points): 19 s (bands at 56 k-points) and 24 s (bands at 120 k-points) on 4 vCPUs (AMD EPYC).", "r²SCAN single point with band energies (8 atoms, 297 k-points, bands at 320 k-points): 25 s on 16 vCPUs (AMD EPYC).", "BoltzTraP2, band interpolation and Boltzmann transport, 2 runs (8 atoms, 6 bands): 4 s (120 irreducible k-points) and 5 s (56 irreducible k-points) on 4 vCPUs (AMD EPYC).", "Together these used 10 vCPU-minutes."]}}